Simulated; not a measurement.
{"formula": "BaSi6N8", "space_group": "Imm2", "property": "Seebeck coefficient against doping and temperature", "of": {"carriers": "holes"}, "method": {"name": "Boltzmann equation at a constant relaxation time, on HSE06's bands with spin–orbit coupling, as our own script fitted them to its levels and r²SCAN's", "program": "The DFT code and BoltzTraP2 26.3.1"}, "notes": ["BoltzTraP2 interpolated the bands from 181 k-points that symmetry leaves distinct, and misses further points near the edges by about 1 meV.", "Each mass is that of one parabolic band with as many holes and the same conductivity or Seebeck coefficient.", "The values without an axis are for grains of all orientations side by side.", "While one sign of carrier conducts, the coefficient depends on how the relaxation time changes with energy, and not on its length. The second set of values has scattering in proportion to the density of states, which in doped crystals missed measurements by more, nearly always falling short, and sometimes had the wrong sign.", "Doping only moves the Fermi level in the static crystal's bands, which is crude at 10²¹ per cm³. Phonon drag and polarons are left out, and whether the crystal can be so doped or so heated isn't calculated.", "The remaining notes are on the crystal's structure and ground state.", "The gap in r²SCAN is typically 20 to 30% too narrow, by our tests."], "caution": "Some of these results are doubtful; see the notes after them.", "values": {"net_doping_per_cm3": [1e+18, 1e+19, 1e+20, 1e+21], "seebeck_coefficient_microvolt_per_K": {"300 K": [664, 466, 272, 114], "600 K": [752, 553, 356, 166], "900 K": [786, 588, 389, 192]}, "seebeck_coefficient_with_scattering_by_density_of_states_microvolt_per_K": {"300 K": [604, 406, 212, 57], "600 K": [698, 500, 304, 128], "900 K": [752, 554, 357, 170]}, "seebeck_coefficient_by_axis_microvolt_per_K": {"a": {"300 K": [672, 475, 282, 129], "600 K": [765, 567, 370, 178], "900 K": [795, 597, 398, 199]}, "b": {"300 K": [649, 451, 257, 90], "600 K": [724, 525, 328, 135], "900 K": [758, 560, 361, 164]}, "c": {"300 K": [668, 470, 274, 104], "600 K": [752, 554, 356, 169], "900 K": [798, 599, 402, 208]}}, "conductivity_over_relaxation_time_1e18_per_ohm_m_s": {"300 K": [0.016, 0.16, 1.6, 15], "600 K": [0.014, 0.14, 1.4, 12], "900 K": [0.011, 0.11, 1.1, 11]}, "conductivity_over_relaxation_time_by_axis_1e18_per_ohm_m_s": {"a": {"300 K": [0.026, 0.26, 2.6, 26], "600 K": [0.024, 0.24, 2.4, 24], "900 K": [0.022, 0.22, 2.2, 21]}, "b": {"300 K": [0.017, 0.17, 1.7, 13], "600 K": [0.012, 0.12, 1.2, 9.7], "900 K": [0.0088, 0.088, 0.87, 7.5]}, "c": {"300 K": [0.0053, 0.053, 0.53, 4.8], "600 K": [0.0045, 0.044, 0.44, 4.0], "900 K": [0.0039, 0.039, 0.38, 3.6]}}, "fermi_level_below_the_valence_band_top_eV": {"300 K": [-0.14, -0.08, -0.01, 0.08], "600 K": [-0.33, -0.21, -0.09, 0.05], "900 K": [-0.55, -0.37, -0.19, 0.01]}, "conductivity_mass_in_electron_masses": {"300 K": [1.7, 1.8, 1.8, 1.9], "600 K": [2.1, 2.1, 2.1, 2.3], "900 K": [2.5, 2.5, 2.5, 2.7]}, "seebeck_mass_in_electron_masses": {"300 K": [3.7, 3.7, 3.8, 4.2], "600 K": [3.7, 3.7, 3.7, 3.5], "900 K": [3.2, 3.2, 3.2, 3.0]}, "highest_power_factor_over_relaxation_time_1e10_W_per_m_K2_s": {"300 K": 19, "600 K": 34, "900 K": 39}, "doping_at_that_power_factor_per_cm3": {"300 K": 9e+20, "600 K": 9e+20, "900 K": 1e+21}, "seebeck_coefficient_at_that_power_factor_microvolt_per_K": {"300 K": 120, "600 K": 175, "900 K": 192}, "gap_of_these_bands_eV": 4.52}, "structure": {"cell": {"a": 7.938, "b": 9.356, "c": 4.841}, "sites": [["Ba", "2a", 0, 0, 0], ["Si", "4d", 0, 0.3715, 0.4835], ["Si", "8e", 0.2011, 0.3392, 0.9884], ["N", "4c", 0.2154, 0, 0.5445], ["N", "4d", 0, 0.3176, 0.1386], ["N", "8e", 0.1794, 0.2982, 0.6371]], "relaxed_in": "r²SCAN", "starting_structure": "a calculated one from the Materials Project"}, "ground_state": {"method": "r²SCAN", "program": "dft", "energy_above_hull_meV_per_atom": 0, "magnetic_order": "none"}, "notes_on_the_results": {"notes": ["The bands are r²SCAN's, corrected by a fit to HSE06's own levels at 52 k-points. Near the edges the fit misses a point that is left out of it by about 1 meV, on average.", "The bands have a gap of 4.52 eV, against a gap of 3.79 eV in r²SCAN with spin–orbit coupling.", "Within 0.3 eV of their top, the valence bands have maxima at the zone-boundary point k = (0.5, 0, 0.5) (2 valleys) and at the zone-boundary point k = (0.5, 0.5, 0) (2 valleys, 0.09 eV lower). Here k is in the reciprocal axes of the conventional cell. Valleys with a barrier of under 15 meV between them count as one.", "The highest power factor is sought among the dopings of 10¹⁷ to 10²¹ per cm³ that give the coefficient the carriers' own sign, and leave the Fermi level within 0.5 eV of the gap. At 900 K it is still rising at one of those limits."], "on_the_method": {"known_error": "In our only tests with gaps over 1 eV in r²SCAN, on three oxides and TiCoSb, whose gaps reach 2.2 eV, it fell short of all 14 measured coefficients, typically by a third."}}, "run_times": {"this_property": ["r²SCAN+SOC single point with band energies, 3 runs (15 atoms, 45 k-points): from 10 s (bands at 12 k-points) to 54 s (bands at 170 k-points) on 16 vCPUs (AMD EPYC), summing to 84 s.", "Gaussian-process model of a hybrid's correction to the bands, 3 runs: 1 to 2 s each on 4 vCPUs (AMD EPYC), summing to 5 s.", "HSE06+SOC single point with band energies, 2 runs (15 atoms, 32 k-points, light settings): 3.5 min (bands at 18 k-points) and 3.6 min (bands at 22 k-points) on 16 vCPUs (AMD EPYC).", "BoltzTraP2, band interpolation and Boltzmann transport (15 atoms, 12 bands, 181 irreducible k-points): 7 s on 4 vCPUs (AMD EPYC).", "BoltzTraP2, band interpolation and search for valleys (15 atoms, 12 bands, 181 irreducible k-points): 4 s on 4 vCPUs (AMD EPYC).", "Together these used 2.3 vCPU-hours."]}}